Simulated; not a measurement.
{"formula": "CePO4", "space_group": "P2_1/c", "property": "the elastic constants, and the bulk, shear and Young's moduli, in a hybrid", "method": {"name": "small strains in a hybrid, starting from the crystal as relaxed in HSEsol", "program": "dft", "run_in": "HSEsol", "as_run": ["The DFT code strained the relaxed crystal in HSEsol. Its stresses aren't corrected for its coarse k-mesh, since we make no such correction for a magnetic insulator."], "in_general": "The crystal is strained slightly along each independent direction, in the hybrid that relaxed it and its own magnetic order. Each cell's atoms are relaxed on a coarse k-mesh, and r²SCAN's change of stress on a fine one corrects for that, except in a magnetic or correlated insulator, or where a strain nearly closes r²SCAN's gap. The moduli are Hill's means at 0 K. The DFT code relaxes the crystal and each strained cell's atoms, and gives the stresses. Our own scripts combine them and fit the constants."}, "notes": ["The DFT code strained the relaxed crystal in HSEsol. Its stresses aren't corrected for its coarse k-mesh, since we make no such correction for a magnetic insulator."], "values": {"bulk_modulus_in_GPa": 124, "shear_modulus_in_GPa": 59, "Young's_modulus_in_GPa": 152}, "structure": {"cell": {"a": 6.41, "b": 6.985, "c": 8.135, "beta": 126.13}, "sites": [["Ce", "4e", 0.1843, 0.1586, 0.2844], ["P", "4e", 0.3065, 0.6629, 0.1948], ["O", "4e", 0.1141, 0.6691, 0.6171], ["O", "4e", 0.1913, 0.5056, 0.2496], ["O", "4e", 0.3327, 0.6054, 0.0259], ["O", "4e", 0.4182, 0.2144, 0.128]], "relaxed_in": "HSEsol", "starting_structure": "a measured one from the Crystallography Open Database"}, "notes_on_the_results": {"notes": ["Elastic constants in GPa (atoms relaxed under strains of about 1%, x along a and y in the plane of a and b): C₁₁ = 271, C₁₂ = 76.4, C₁₃ = 74.8, C₂₂ = 222, C₂₃ = 77.2, C₃₃ = 196, C₄₄ = 54.1, C₅₅ = 50.1, C₆₆ = 49.7, C₁₅ = −1.6, C₂₅ = −18.0, C₃₅ = −16.3, C₄₆ = −13.5.", "A polycrystal, by Hill's mean: bulk modulus 124 GPa, shear modulus 58.6 GPa, Young's modulus 152 GPa, Poisson's ratio 0.30."]}, "run_times": {"this_calculation": ["HSEsol relaxation in a fixed cell for the elastic constants, 9 runs (24 atoms, 36 k-points, spin-polarised): from 18 min (1 step) to 2.6 h (8 steps) on 16 vCPUs, summing to 11 h."]}}